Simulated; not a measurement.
{"title": "A matched pair for the selective deposition of HfO₂: HfCl₄, with no inhibitor, on Cu(111) and on bare Al₂O₃", "precursor": "HfCl₄ [hafnium tetrachloride]", "series": ["Selective deposition: each precursor, with no inhibitor, on two surfaces. The first is bare Cu(111), and the second is bare amorphous Al₂O₃", "Selective deposition: HfCl₄ [hafnium tetrachloride], with no inhibitor, on two surfaces. The first is bare Cu(111), and the second is each member in turn"], "method": "Plane-wave PAW DFT, on periodic slabs. Learned potentials quenched any glass and proposed the poses and paths, and r²SCAN+rVV10 refined the lowest, so it gives the structures, bond lengths and charges. The other functionals' energies are single points on those structures, with hybrids only where the slab has a gap. A lower pose or path may exist, and only a few sorts of first reaction were searched.", "known_errors": "Such calculations failed our test of whether they predict a measured selectivity. A kinetic rule, which we fixed beforehand, turned their energies into a call of growth on one surface, on the other, or with no selectivity. It was right for 22 of 50 published cases (44%), where always saying “no selectivity” is right for 25. Of the 25 selective cases it got 6 and had 3 backwards, and it called 9 of the other 25 selective. Where all the functionals agreed it was right for 19 of 38. On 24 further cases it got 11, as does that same guess. This tests the slabs, the energies and that rule together, and says nothing of any one energy's accuracy. The simpler comparisons of rates that are given here weren't tested themselves, and neither they nor the methods' agreement should be read as a forecast of whether or where a film grows. Each surface is one small, ideal patch, which is taken to stay as it is. A rate is that of the most reactive site that was found, however scarce, so a face with few such sites can seem as reactive as one with many. Steps, grain boundaries, dirt, later reactions, the precursor's decomposition in the gas and the growth of nuclei are left out, so a ratio of first steps' rates isn't a film's selectivity. This method's transition states missed our check against measurements: r²SCAN+rVV10 put 18 of 19, mostly of small molecules on silicon and metals, lower against the gas than experiments do, and was off by 0.38 eV on average (76% of their mean size, or 3.7 decades in a rate at 250 °C), and rev-vdW-DF2 by 0.30 eV (59%). A second check judged r²SCAN+rVV10's mean errors by pass marks that we fixed beforehand. Its measurements are mostly of small molecules, and its desorptions mostly of weakly bound ones, near 200 K. The 55 free-energy barriers to desorption from metals were 22% off, mostly too high, which passes, but is no better than guessing one value for all (rev-vdW-DF2 was 30% off, mostly too low, and misses). Without Au and Ag r²SCAN+rVV10's error is 32%, which would miss. The 31 on bare oxides and graphite were 18% off, which passes (rev-vdW-DF2 was 29% off, and misses). The 20 prefactors of desorption were 1.5 decades off, mostly too high, which only just passes, but is no better than guessing one value for all. The 16 free-energy barriers to a first reaction on metals were 26% off, mostly too low, which misses (rev-vdW-DF2 was 26% off, mostly too low, and misses). The 14 free-energy barriers to a layer's decomposition on metals were 51% off, mostly too high, which misses, and is no better than guessing one value for all (rev-vdW-DF2 was 50% off, and misses). The worst was four times too high, in a perfect layer that left its fragments no free site, and 3 more layers gave no value. The 10 chances that a precursor reacts at a collision were 4.2 decades off, too high in 8, which misses, and is no better than guessing one value for all (rev-vdW-DF2 was 4.0 decades off, too high in 8, and misses). About half of those references are our estimates from the dose that saturates a face, whereas the calculation is for its best site. The 12 chances that H₂ or CH₄ reacts at a collision with a metal were 1.6 decades off, too high in 12, which passes (rev-vdW-DF2 was 1.0 decades off, too high in 10, and passes). The 43 full layers' densities were 27% off, which misses. On metals the outcome was right for 42 of 43 molecules that react on heating, and 18 of 27 that leave whole, which misses. Another 5 of its slowest cases hadn't ended. No rate was checked for a precursor of Mo, Ru or Hf, on a native oxide, or for any precursor on a layer. ", "definitions": "Energies are electronic ones, in eV, with no zero-point term. A binding energy, a top and a reaction energy count from the surface and the molecule apart, and are negative where they lie lower. A reaction's top is its highest saddle, or what stands in for one, and its products may lie higher still. Its barrier is that top above the whole molecule's bound state, as it's given. No barrier was searched between that state and the gas or a path's start, so the desorption barrier is taken as the binding's size. A reaction's values are those of the site where its path was followed, and its product may lie lower at another. A table of the fastest reaction's rates takes each method's own fastest at each temperature. A star marks what is bound to the surface, and ·H a molecule or ligand that has taken up a hydrogen.", "rates": {"about": "Rates are by transition-state theory, from each named method's energies on r²SCAN+rVV10's structures, with a value for each temperature. The spread is the range of the methods' logarithms. rev-vdW-DF2 and optB88-vdW are close kin, so their agreement shows little. Gases are ideal, with their translation, rigid rotation, symmetry number and spin. Calculated vibrations are r²SCAN+rVV10's harmonic ones, of the whole molecule and of the surface's light atoms that it engages. A small imaginary one counts as real, and any under 50 cm⁻¹ is raised to that. Estimated vibrations come from a rule of ours, which turns a gas's rigid motions into soft vibrations and is fitted to calculated ones, so their prefactors are only typical ones. On 919 calculated states, most of them outside that fit, it misses the free energy's thermal part by 12% on average (about 13-fold in a rate at 280 °C), and by far more with bulky ligands, so it's shifted to match a like calculated state where there is one. Every site is taken to cover 0.2 nm², to match the calculated one, to ignore its neighbours and to trap each molecule that strikes it while it's empty. Desorption follows from that by detailed balance. “At once” marks a constant over kT/h, about 10¹³ s⁻¹, where this theory fails and no spread is given. A reaction's rate is how fast an unreacted site is converted for good, if that were its only reaction. A product can fall back until its by-product leaves, or until a further step uses it up, which is assumed to take a second. Only the time that a site spends unreacted is counted, so a rate can exceed that step's. The rate includes the wait for a molecule, so it can't exceed the collisions, and methods that all reach that limit may still differ on the barrier. Tunnelling, other conformers and a weakly bound molecule's free gliding are left out, so the spread isn't the whole error. These are single steps on an ideal face, and not rates of growth.", "celsius": [150, 250, 350], "pressures_Pa": {"precursor": 10}}, "surfaces": {"Cu(111)": {"is": "bare Cu(111)", "work_function_eV": {"r²SCAN+rVV10": 4.93}}, "bare Al₂O₃": {"is": "bare amorphous Al₂O₃", "note": "This is one patch of 1.1 nm² of one glass, whose sites differ from each other and from other patches'.", "slab's_band_edges_from_the_vacuum_eV": {"r²SCAN+rVV10": {"highest_filled": -7.2, "lowest_empty": -2.87}, "HSE06-D3(BJ)": {"highest_filled": -8.03, "lowest_empty": -2.64}}}}, "precursor_on_the_clean_surfaces": {"Cu(111)": {"cell": "0.88 nm², 64 atoms before the gas, 4×4 k-points and 510 eV", "whole_molecule": {"held_by": "4 bonds between its Hf and the face's Cu and 3 bonds between its Cl and the face's Cu", "shortest_distances_Å": {"its Hf to the face's Cu": 2.51, "its Cl to the face's Cu": 2.43}, "its_most_stretched_bond": "Hf–Cl, by 8%", "bader_charge_of_the_bound_molecule_e": -0.3, "binding_energy_eV": {"r²SCAN+rVV10": -1.24, "rev-vdW-DF2": -0.72, "optB88-vdW": -0.78, "spread": "0.52 eV (42%)"}, "vibrations": "calculated", "desorption": {"log10_prefactor_per_second_at_250_C": 16.5, "log10_rate_constant_per_second": {"r²SCAN+rVV10": [3.0, 5.6, 7.4], "rev-vdW-DF2": [9.2, 10.6, 11.6], "optB88-vdW": [8.5, 10.1, 11.1], "spread": [6.2, 5.0, 4.2]}}}, "fastest_reaction_by_r²SCAN+rVV10_at_250_C": {"equation": "HfCl₄ → HfCl₃* + Cl*", "doubts": ["Some of these results are doubtful; see the notes after them."], "sort": "scission of its Hf–Cl bond", "lengths_at_its_top_Å": {"Hf–Cl, parting": 2.95}, "bader_charge_of_the_gas's_atoms_at_its_end_e": -0.21, "barrier_eV": {"r²SCAN+rVV10": 0.13, "rev-vdW-DF2": 0.08, "optB88-vdW": 0.08, "spread": "0.05 eV (38%)"}, "top_eV": {"r²SCAN+rVV10": -1.11, "rev-vdW-DF2": -0.64, "optB88-vdW": -0.7, "spread": "0.47 eV (42%)"}, "reaction_energy_eV": {"r²SCAN+rVV10": -1.19, "rev-vdW-DF2": -0.71, "optB88-vdW": -0.77, "spread": "0.48 eV (40%)"}, "vibrations": "calculated", "log10_prefactor_per_second_at_250_C": 12.8, "notes_on_the_results": {"doubts": ["By r²SCAN+rVV10 at 250 °C its product mostly falls back, so its rate rests on the assumed further step, and would be higher if that is quicker, as when its parts move apart on the metal or one of them desorbs."]}}, "log10_rate_of_the_fastest_reaction_per_site_per_second": {"r²SCAN+rVV10": [0.0, -1.4, -3.1], "rev-vdW-DF2": [-4.6, -6.1, -7.0], "optB88-vdW": [-3.9, -5.5, -6.5], "spread": [4.6, 4.7, 3.9]}}, "bare Al₂O₃": {"cell": "1.11 nm², 99 atoms before the gas, 1×1 k-points and 540 eV", "whole_molecule": {"held_by": "2 bonds between its Hf and the face's O and 2 bonds between its Cl and the face's Al", "shortest_distances_Å": {"its Hf to the face's O": 2.13, "its Cl to the face's Al": 2.25}, "its_most_stretched_bond": "Hf–Cl, by 12%", "bader_charge_of_the_bound_molecule_e": -0.22, "binding_energy_eV": {"r²SCAN+rVV10": -3.08, "rev-vdW-DF2": -2.72, "optB88-vdW": -2.88, "HSE06-D3(BJ)": -3.25, "ωB97M-V": -3.14, "spread": "0.53 eV (17%)"}, "vibrations": "calculated", "desorption": {"log10_prefactor_per_second_at_250_C": 17.7, "log10_rate_constant_per_second": {"r²SCAN+rVV10": [-17.7, -10.9, -6.4], "rev-vdW-DF2": [-13.5, -7.5, -3.5], "optB88-vdW": [-15.4, -9.0, -4.8], "HSE06-D3(BJ)": [-19.7, -12.5, -7.7], "ωB97M-V": [-18.4, -11.5, -6.8], "spread": [6.2, 5.0, 4.2]}}}, "fastest_reaction_by_r²SCAN+rVV10_at_250_C": {"equation": "HfCl₄ → HfCl₃* + Cl* (one of its paths)", "doubts": ["Its top is the highest structure on the lowest way through all that DFT's search calculated, and may be no true saddle.", "Some of these results are doubtful; see the notes after them."], "sort": "a reaction in which its Hf–Cl bond parts", "lengths_at_its_top_Å": {"Hf–Cl, parting": 2.82}, "bader_charge_of_the_gas's_atoms_at_its_end_e": -0.28, "barrier_eV": {"r²SCAN+rVV10": 0.13, "rev-vdW-DF2": 0.13, "optB88-vdW": 0.13, "HSE06-D3(BJ)": 0.11, "ωB97M-V": 0.15, "spread": "0.04 eV (31%)"}, "top_eV": {"r²SCAN+rVV10": -2.95, "rev-vdW-DF2": -2.59, "optB88-vdW": -2.75, "HSE06-D3(BJ)": -3.14, "ωB97M-V": -2.99, "spread": "0.55 eV (19%)"}, "reaction_energy_eV": {"r²SCAN+rVV10": -3.25, "rev-vdW-DF2": -2.87, "optB88-vdW": -3.05, "HSE06-D3(BJ)": -3.43, "ωB97M-V": -3.32, "spread": "0.56 eV (17%)"}, "vibrations": "calculated", "log10_prefactor_per_second_at_250_C": 12.2, "notes_on_the_results": {"doubts": ["An approximate top stands in for its transition state, so its rate is rough. By r²SCAN+rVV10 at 250 °C its product mostly falls back, so its rate rests on the assumed further step, and would be higher if that is quicker."]}}, "log10_rate_of_the_fastest_reaction_per_site_per_second": {"r²SCAN+rVV10": [2.1, 1.7, 1.5], "rev-vdW-DF2": [1.9, 1.5, 1.3], "optB88-vdW": [2.1, 1.7, 1.5], "HSE06-D3(BJ)": [2.3, 1.9, 1.6], "ωB97M-V": [2.2, 1.8, 1.6], "spread": [0.4, 0.4, 0.3]}, "other_reactions": [{"equation": "HfCl₄ → HfCl₃* + Cl* (one of its paths)", "doubts": ["Its top is the highest structure on the lowest way through all that DFT's search calculated, and may be no true saddle."], "r²SCAN+rVV10": {"top_eV": -2.95, "reaction_energy_eV": -3.25}, "notes_on_the_results": {"doubts": ["At 250 °C its product mostly falls back."]}}]}}, "comparison": {"about": "These are calculated steps on ideal slabs, and no forecast of whether or where a film grows, even where the methods agree. A rule that we built on such steps called 22 of 50 published cases of selective deposition rightly (44%), where always saying “no selectivity” gets 25. What follows comes from the same states as the rates above. The precursor's uptake is how often an empty site gains it for at least a second. Where the bound molecule stays that long, every collision is assumed to count, less any that a calculated saddle before that state turns back. Otherwise it's the collisions times the chance of its likeliest reaction that leaves its central atom there. It has a range where a product can fall back or carry that atom off, or where the whole molecule, if it ignored its neighbours, would fill most sites but leaves within a second, as the further step that uses that state up takes a second or no time. Where r²SCAN+rVV10 has a by-product leave within that second, its calculated exit is the further step, and gives no range.", "log10_of_the_precursor's_uptake_on_Cu(111)_over_that_on_bare Al₂O₃": {"r²SCAN+rVV10": ["-3.0 to 0.0", "-5.5 to 0.0", "-7.2 to 0.0"], "rev-vdW-DF2": ["-8.8 to 0.0", "-10.2 to 0.0", "-11.1 to -0.1"], "optB88-vdW": ["-8.1 to 0.0", "-9.6 to 0.0", "-10.6 to 0.0"], "spread": [5.8, 4.7, 3.9]}, "at_250_C": "By r²SCAN+rVV10, on Cu(111) the precursor is taken up by reacting (HfCl₄ → HfCl₃* + Cl*), at about 10^-1 s⁻¹, or at about 10^4 s⁻¹ if that product, which can fall back, is used up at once. On bare Al₂O₃ the precursor binds by 3.1 eV and stays, and is assumed to be taken up at every collision, which is an upper limit, as any barrier on its way in is left out. Its calculated uptake is left undecided between the two by all 3 methods."}, "run_times": {"about": "Measured hours of all the calculations that this pair draws on, most of which other records share. A card is a GPU.", "programs": ["dft", "dft", "PET-MAD-S 1.6.0", "simple-dftd3 1.7"], "r²SCAN+rVV10": {"core_hours": 97.99}, "rev-vdW-DF2": {"core_hours": 11.98}, "optB88-vdW": {"core_hours": 10.92}, "HSE06-D3(BJ)": {"core_hours": 8.65}, "ωB97M-V": {"core_hours": 19.16, "card_hours": 0.01}, "searches, and other runs": {"core_hours": 39.84, "card_hours": 0.03}}}